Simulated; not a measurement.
{"formula": "PdPt8Cu2", "space_group": "C2/m", "property": "optical response and colour of a metal", "method": {"name": "r²SCAN", "program": "dft", "known_error": "In our tests on 21 metals, its reflectance near 633 nm missed the measured one by 4 percentage points in the median, but by 19 to 28 in copper, TiN and AuAl₂, and in an earlier test by 38 in VN."}, "notes": ["The spectrum is that of independent particles, without local fields or spin–orbit coupling. The free electrons' damping isn't calculated, but taken as 0.1 eV. The transitions between bands are smeared by 0.1 eV, and their lifetimes, which would smooth peaks and dips, are left out.", "A reflectance is a flat surface's at normal incidence, and the colour is that of its mirror reflection in daylight. They and ε are means over polarisations. The film is free-standing and has that mean ε, and the sunlight is AM1.5G. The sphere is far smaller than the wavelength, and a value for a range is a mean over photon energy.", "The lowest plasmon is taken as the first energy at which ε₁ rises through zero with an ε₂ under 2, or under 5 if that zero is sharp."], "structure": {"cell": {"a": 13.985, "b": 3.88, "c": 6.139, "beta": 105.04}, "sites": [["Pd", "2a", 0, 0, 0], ["Pt", "4i", 0.0962, 0, 0.4539], ["Pt", "4i", 0.1833, 0, 0.9109], ["Pt", "4i", 0.3594, 0, 0.8061], ["Pt", "4i", 0.4513, 0, 0.2753], ["Cu", "4i", 0.2721, 0, 0.3658]], "relaxed_in": "r²SCAN", "starting_structure": "a calculated one from the Alexandria database"}, "values": {"unscreened_plasma_energy_of_free_electrons_eV": 3.63, "least_unscreened_plasma_energy_over_polarisations_eV": 3.46, "polarisation_of_plasmon_and_onset": "none, as they are those of the mean ε", "lowest_plasmon_eV": null, "interband_onset_eV": null, "reflectance_percent": {"450 nm": 69, "550 nm": 73, "633 nm": 76, "650 nm": 76}, "permittivity_at_633_nm": {"ε1": -22, "ε2": 24}, "interband_ε2": {"0.5 eV": 221, "0.75 eV": 127, "1 eV": 81, "1.25 eV": 53, "1.5 eV": 38, "2 eV": 23, "3 eV": 11, "5 eV": 4.7}, "plasmonic_quality_−ε1/ε2_at_633_nm": 0.91, "colour_CIELAB": {"L*": 89, "a*": 0, "b*": 3, "C*": 4}, "sunlight_absorbed_by_an_opaque_piece_percent": 23, "daylight_through_a_10_nm_film_percent": 18, "width_of_hyperbolic_range_eV": 0.0, "absorption_of_a_small_sphere_in_water_um2_per_um3": {"400 to 700 nm": 12, "700 to 1350 nm": 2.1}, "mean_interband_ε2_from_800_to_2500_nm": 93}, "ground_state": {"method": "r²SCAN", "program": "dft", "energy_above_hull_meV_per_atom": 28, "magnetic_order": "none"}, "notes_on_the_results": {"notes": ["The free electrons' plasma energy is 3.63 eV (3.7 at 33° from c, 3.7 along b and 3.5 at 18° from a). The mean ε₁ first rises through zero at 6.14 eV, but with an ε₂ of 3.5 that is too damped to count as a plasmon. With such a loss a zero counts only if its width is under a fifth of its energy, and this one's width is 2.54 eV. The mean ε has no plasmon up to 24 eV.", "The mean ε₂ of the transitions between bands is already over 1 at 0.3 eV, the lowest energy that is looked at, so no onset is given.", "At 633 nm, depending on the polarisation, the reflectance runs from 73 to 77%, a contrast of 3 points by the unrounded values.", "The absorption of a small sphere of it in water has no strong, clear peak between 0.5 and 5 eV, but rises to 109 μm² per μm³ by 5 eV. The sphere's plasmon needs ε₁ near −3.5 and a small ε₂.", "From 6.11 eV to 6.18 eV, ε₁ is negative for one polarisation and positive for another. But to count as hyperbolic it has to be larger in size than ε₂ in both, and no such range is 0.05 eV wide. Within that stretch it comes nearest at 6.14 eV, where ε is −0.10 + 3.5i at 20° from c and 0.09 + 3.8i at 35° from a."]}, "run_times": {"this_property": ["r²SCAN single point with independent-particle optics (11 atoms, 392 k-points, 196-point k-mesh for the optics, 197 bands, k·p interpolation between the k-points): 54 s on 16 vCPUs (AMD EPYC)."]}}